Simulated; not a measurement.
{"formula": "TlAg2AsS4", "space_group": "I222", "property": "lattice thermal conductivity", "of": {"temperature_K": 600}, "method": {"name": "the phonons' Boltzmann equation with three-phonon, four-phonon and isotope scattering, and wave-like tunnelling between branches, on forces from r²SCAN", "program": "The DFT code, phono3py 4.13 and FourPhonon 1.3, with our own scripts for the force constants", "known_error": "In our tests near 300 K, some in PBEsol, crystals that were too anharmonic for this method or had imaginary modes came out at 0.3 to 4 times the measured value."}, "notes": ["The crystal is taken as perfectly ordered, and any mixing of its elements on one kind of site, as in a solid solution, would usually lower the conductivity, and greatly if their masses differ widely.", "Wavevectors q are in the reciprocal axes of the conventional cell.", "The vibrations are calculated without spin–orbit coupling, which can shift them with such heavy atoms.", "The remaining notes are on the crystal's structure and ground state.", "r²SCAN puts Cu's and Ag's filled d levels too high, so such a compound's gap is typically 0.6 to 1.1 eV too narrow, and can close."], "caution": "Some of these results are doubtful; see the notes after them.", "structure": {"cell": {"a": 6.71, "b": 6.933, "c": 8.214}, "sites": [["Tl", "2a", 0, 0, 0], ["Ag", "4j", 0, 0.5, 0.1972], ["As", "2c", 0, 0, 0.5], ["S", "8k", 0.1882, 0.1866, 0.3502]], "relaxed_in": "r²SCAN", "starting_structure": "a calculated one from the Alexandria database"}, "values": {"conductivity_W_per_m_K": null}, "ground_state": {"method": "r²SCAN", "program": "dft", "energy_above_hull_meV_per_atom": 0, "magnetic_order": "none"}, "notes_on_the_results": {"notes": ["The conductivity isn't settled, since in displacements as large as thermal motion's at 600 K the cubic forces are 31.2% of the harmonic ones, and we trust force constants of the lattice at rest only up to 30%. The fitted force constants give no imaginary phonon.", "Its phonons' widths are on average 53.6% of their frequencies, counting none as over 100%, where we trust this perturbation theory only up to 8%. Without four-phonon scattering, whose calculated rates are unsure once they are so high, the mean width would be 20.4%. The solution itself came to 0.26 W/(m K), as a mean over directions. That and the figures below may be far off, and count as no values. In our tests, crystals that were too anharmonic mostly came out at 0.4 to 0.9 times their measured conductivities, but CuI at 4 times. The force constants were fitted to the forces in 178 randomly displaced supercells, with Born charges found by perturbation theory with r²SCAN.", "By direction, the solution came to 0.37 W/(m K) along a, 0.24 along b and 0.19 along c.", "The heat capacity is 1.70 MJ/(m³ K). In displacements as large as classical thermal motion's, the cubic forces are 31% of the harmonic ones. The strongest bonds set that figure, which says little of a loosely held atom. Over all the modes, most of which carry little heat, the phonons' widths are on average 53.6% of their frequencies, and would be 20.4% without four-phonon scattering. Four-phonon collisions make 52% of the scattering of those that carry the heat.", "Half of the heat is carried by phonons below 98 cm⁻¹, and nine tenths below 243, in a spectrum that reaches 407 and whose widest gap runs from 266 to 360. Half is carried by free paths of over 0.19 nm, in modes that hold 6.1% of the heat capacity. Half is carried by phonons that are faster than 1.3 km/s, and half by those that live longer than 0.19 ps. These medians follow whichever modes still carry the heat, so more scattering can raise them.", "By frequency, in steps of 50 cm⁻¹ from zero, the shares of the heat are 31, 20, 15, 17, 9, 2, 0 and 6%, with 1% above 400. By branch, counted from the lowest at each wavevector, the first 6 carry 9, 14, 2, 1, 0 and 1%, and the other 18 together 74%.", "These are the 8 modes with the largest shares of the heat on this mesh of 1,458 wavevectors, each with its number of equivalent wavevectors, its frequency, speed and lifetime, and their joint share: branch 2 at q = (1/9, 1/9, 0), ×4, 11 cm⁻¹, 1.6 km/s, 3.4 ps, 2.2%; branch 1 at q = (0, 0, 1/9), ×2, 2 cm⁻¹, 1.2 km/s, 9.8 ps, 1.5%; branch 2 at q = (0, 0, 1/9), ×2, 7 cm⁻¹, 1.5 km/s, 5.5 ps, 1.4%; branch 2 at q = (1/9, 0, 0), ×2, 10 cm⁻¹, 1.7 km/s, 2.5 ps, 1.1%; branch 2 at q = (1/9, 0, 1/9), ×4, 11 cm⁻¹, 1.6 km/s, 1.4 ps, 0.9%; branch 1 at q = (0, 1/9, 0), ×2, 3 cm⁻¹, 1.0 km/s, 5.9 ps, 0.9%; branch 2 at q = (0, 1/9, 0), ×2, 9 cm⁻¹, 1.6 km/s, 2.3 ps, 0.9%; branch 2 at q = (1/9, 1/9, 1/9), ×8, 12 cm⁻¹, 1.4 km/s, 0.97 ps, 0.9%. The modes nearest Γ also stand for the longer waves that the mesh misses, so their shares, and those of the lowest frequencies, depend on the mesh. The four-phonon rates are sampled at random, so the lifetime and share of a mode that is scattered mostly that way can be far off.", "It would be 30% higher without four-phonon scattering, the same with one isotope of each element, and the same by relaxation times, which treat every collision as resisting the flow. Tunnelling between modes gives 85% of it, or 0.23 W/(m K), which is left out of the shares of the heat above. In grains of 100 nm, whose walls scatter every phonon, it is 0.26 W/(m K), or 100% as much. That includes 0.23 W/(m K) of tunnelling, which was calculated again with the walls' scattering added to the modes' widths. Of the heat in those grains, tunnelling aside, half is carried below 99 cm⁻¹ and nine tenths below 243, and the lowest three branches carry 24%. With tunnelling, the conductivity within such a grain is 0.37 W/(m K) along a, 0.24 along b and 0.19 along c. Tunnelling isn't calculated again for the mean values without four-phonon scattering and with one isotope of each element, but is held at 0.23 W/(m K).", "By the fitted force constants, the lowest optical mode at Γ is 15 cm⁻¹, with 52% of its kinetic energy on Ag, 25% on Tl and 21% on S; and the lowest mode of the waves that double the cell, at q = (1/2, 1/2, 0), is 22 cm⁻¹, with 70% of its kinetic energy on Tl and 20% on Ag. Under 40 cm⁻¹ the fit can be off by tens of cm⁻¹, and can hide a weak instability. A mode can be low because its atoms are heavy, so these shares needn't show which atom is held most loosely.", "At 600 K its phonons are strongly damped. Heat then also shifts their frequencies, which is left out, and can change the value by a third or more.", "A separate calculation of its harmonic spectrum, by frozen waves, found no imaginary mode at its own wavevectors."]}, "run_times": {"this_property": ["Drawing of randomly displaced supercells: 1 s on 4 vCPUs (AMD EPYC).", "r²SCAN single point, 102 runs: from 6 s (40 atoms, 2×2×2 k-mesh) to 41 s (40 atoms, 16 k-points) on 16 vCPUs, summing to 28 min.", "r²SCAN single point, 80 runs: from 19 s (24 atoms, 9 k-points) to 47 s (32 atoms, 9 k-points) on 4 vCPUs (Intel Xeon), summing to 40 min.", "r²SCAN DFPT permittivity and Born charges with their ground state (8 atoms, 5×5×5 k-mesh, further k-points of its own for the field's response): 28 s on 16 vCPUs (Intel Xeon).", "phono3py and FourPhonon, phonon Boltzmann transport with three-phonon scattering and randomly sampled four-phonon processes, after a fit of force constants to given forces (8 atoms, 1,458 three-phonon q-points): 4.1 min on 16 vCPUs (AMD EPYC).", "Together these used 11 vCPU-hours."]}}